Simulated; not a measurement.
{"formula": "CoScO3", "space_group": "Pnma", "property": "band gap under pressure", "method": {"name": "r²SCAN+U (U = 2.3 eV on Co), from cells of slightly less and more volume with the shape and atoms relaxed, at 0 K", "program": "dft", "known_error": "In our tests of r²SCAN on nine mostly stiff crystals without moments, the gap's dE/d ln V was on average 1.0 eV from the measured one and its dE/dP 7 meV per GPa, though a soft crystal's error per GPa can be many times that."}, "notes": ["The remaining notes are on the crystal's structure and ground state.", "In a compound of low-spin Fe, Co or Ni without moments, the gap in r²SCAN+U can be too wide as well as too narrow."], "caution": "Some of these results are doubtful; see the notes after them.", "structure": {"cell": {"a": 5.27, "b": 7.155, "c": 4.912}, "sites": [["Co", "4a", 0, 0, 0], ["Sc", "4c", 0.0795, 0.25, 0.4725], ["O", "4c", 0.451, 0.25, 0.6292], ["O", "8d", 0.1924, 0.5641, 0.6846]], "relaxed_in": "r²SCAN+U (U = 2.3 eV on Co)", "starting_structure": "a calculated one from the Materials Project"}, "values": {"gap_slope_with_pressure_meV_per_GPa": 2.2, "gap_slope_with_log_volume_eV": -0.52, "least_direct_gap_slope_with_log_volume_eV": -1.83, "hydrostatic_bulk_modulus_GPa": 234}, "ground_state": {"method": "r²SCAN+U", "program": "dft", "energy_above_hull_meV_per_atom": 46, "band_gap_eV": 2.06, "magnetic_order": "none"}, "notes_on_the_results": {"notes": ["With 2% less and more volume (steps of 0.02 in ln V), and the shape and atoms relaxed, the pressure changes by +4.89 and −4.48 GPa, which is a bulk modulus of 234 GPa. Each 1% of volume changes a by 0.20%, b by 0.42% and c by 0.38%.", "The r²SCAN+U gap changes by +11 meV when squeezed and by −10 meV when stretched, so dE/d ln V is −0.52 eV and dE/dP is 2.2 meV per GPa.", "The least direct gap changes by +38 meV when squeezed and by −36 meV when stretched, so its dE/d ln V is −1.83 eV and its dE/dP is 7.8 meV per GPa.", "A slope of under 1 eV in the volume is within the method's error, so even its sign is unsure."]}, "run_times": {"this_property": ["r²SCAN+U relaxation in a fixed cell, 8 runs (20 atoms, 200 k-points): from 11 s (3 steps) to 24 s (4 steps) on 16 vCPUs (Intel Xeon), summing to 2.4 min.", "r²SCAN+U single point with band energies, 3 runs (20 atoms, 200 k-points, bands at 43 k-points): 11 to 13 s each on 16 vCPUs (Intel Xeon), summing to 36 s.", "Together these used 48 vCPU-minutes."]}}